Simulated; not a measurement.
{"formula": "Sn2P2O7", "space_group": "P-1", "property": "Bader charges", "method": {"name": "r²SCAN+rVV10, with Bader's analysis of the density", "program": "our DFT code", "known_error": "In our tests on over 100 crystals, our DFT code's and VASP's mean charges of an element differed by 0.01 e in the median, and by about 0.3 e at most, in perchlorates, where our DFT code's match a calculation with all the electrons."}, "notes": ["Sites are numbered by element in the order of the structure's list, and are given only where an element's atoms differ by 0.05 e or more.", "A Bader charge is not an oxidation state: in a salt it's usually smaller, and in an alloy it also counts how the atoms share the space.", "Our own script averages the atoms' charges, and gives any maximum of the density on a bond between two like atoms of a non-metal or metalloid to those atoms.", "The values leave out spin–orbit coupling.", "The remaining notes are on the crystal's structure and ground state.", "A crystal with this formula and space group has been made, but this one began from another, predicted structure, and needn't have the same arrangement of atoms.", "The gap in r²SCAN+rVV10 is typically 20 to 30% too narrow, by our tests."], "values": {"mean_charges_e": {"Sn": 1.52, "P": 3.88, "O": -1.54}, "charges_of_unlike_sites_e": {"O1": -1.53, "O2": -1.55, "O3": -1.51, "O4": -1.54, "O5": -1.54, "O6": -1.6, "O7": -1.53}, "mean_basin_volumes_Å3": {"Sn": 25.5, "P": 2.8, "O": 16.0}}, "structure": {"cell": {"a": 7.007, "b": 7.091, "c": 8.328, "alpha": 98.64, "beta": 106.34, "gamma": 116.31}, "sites": [["Sn", "2i", 0.0472, 0.1941, 0.3351], ["Sn", "2i", 0.3293, 0.62, 0.8733], ["P", "2i", 0.1534, 0.8403, 0.1614], ["P", "2i", 0.4639, 0.6895, 0.3153], ["O", "2i", 0.0403, 0.2945, 0.7819], ["O", "2i", 0.1199, 0.7284, 0.9772], ["O", "2i", 0.1953, 0.0742, 0.1864], ["O", "2i", 0.3035, 0.5249, 0.3796], ["O", "2i", 0.2861, 0.1822, 0.5566], ["O", "2i", 0.3907, 0.8723, 0.2953], ["O", "2i", 0.4447, 0.5843, 0.1306]], "relaxed_in": "r²SCAN+rVV10", "starting_structure": "a calculated one from the Alexandria database"}, "ground_state": {"method": "r²SCAN+rVV10", "program": "our DFT code", "energy_above_hull_meV_per_atom": 9, "magnetic_order": "none"}, "notes_on_the_results": {"notes": ["The remaining notes are on the crystal's structure and ground state.", "The crystal lies 9 meV per atom above another structure of this formula, a measured one (COD 4000542) in space group P-1 too but with its atoms arranged differently."]}, "run_times": {"this_property": ["Our DFT code, r²SCAN+rVV10 single point with Bader charges (22 atoms, 120 k-points): 25 s on 16 vCPUs (AMD EPYC)."]}}